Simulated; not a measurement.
{"formula": "TlCeBr4", "space_group": "C2/c", "property": "relaxed structure and formation energy", "method": {"name": "r²SCAN+U (U = 1 eV on Ce)", "program": "dft", "known_error": "On oxides and halides of Ce and uranium in our tests, it missed measured formation enthalpies by 0.04 eV per atom on average."}, "notes": ["The values with spin–orbit coupling rest on a further run, with no atom moved and the spins started along c. All the others leave it out.", "The hull is built from a list of measured and predicted phases of these elements, in the same method. Most of those were relaxed by a learned potential and then loosely by DFT, which in a few left the potential's cell as it was.", "The energies of the metals with a U, and of O₂, F₂ and Cl₂, each have a shift that is fitted to measured formation enthalpies.", "A label such as Br1 counts that element's sites, in the structure's order.", "The formation energy is relative to hcp Tl, Ce's fitted energy and solid Br₂.", "Our list of phases has no other structure of this formula, so none was compared.", "The electrons with a U may settle in several states, and this is the lowest that a search found in this cell. The moment on Ce is the spin alone, without the orbital moment, which opposes the spin and is usually larger.", "The formation energy isn't corrected for spin–orbit coupling.", "In our tests on UO₂, CeO₂ and CeF₃, the gap in r²SCAN+U was about 1 to 3 eV too narrow (against the measured gaps in Chen and Kaltsoyannis, J. Phys. Chem. C 126, 11426, 2022; Lukens et al., Chemical Science, 2023; and Itoh et al., Journal of Luminescence, 2009).", "r²SCAN+U can choose the wrong magnetic order, or give one to a crystal that really has none."], "caution": "Some of these results are doubtful; see the notes after them.", "structure": {"cell": {"a": 9.984, "b": 15.615, "c": 7.391, "beta": 127.32}, "sites": [["Tl", "4e", 0, 0.144, 0.25], ["Ce", "4e", 0, 0.5884, 0.25], ["Br", "8f", 0.1609, 0.2831, 0.6715], ["Br", "8f", 0.2266, 0.465, 0.2327]], "relaxed_in": "r²SCAN+U (U = 1 eV on Ce)", "before_relaxation": {"source": "a calculated one from the Alexandria database", "space_group": "C2/c", "cell": {"a": 10.16, "b": 15.948, "c": 7.397, "beta": 126.91}, "sites": [["Tl", "4e", 0, 0.1521, 0.25], ["Ce", "4e", 0, 0.5849, 0.25], ["Br", "8f", 0.1578, 0.288, 0.6723], ["Br", "8f", 0.2209, 0.4635, 0.2323]]}}, "values": {"formation_energy_eV_per_atom": -1.801, "energy_above_hull_meV_per_atom": 49, "band_gap_eV": 2.01, "gap_is_direct": true, "least_direct_gap_eV": 2.01, "density_g_per_cm3": 4.81, "volume_Å3_per_atom": 38.18, "magnetic_order": "ferromagnetic", "kind_of_order_is_decided_in_this_method": false, "net_moment_μB_per_formula_unit": 1.0, "band_gap_with_spin_orbit_eV": 1.98, "dimensions_of_bonding": 3, "is_polar": false, "nearest_neighbours_Å": {"Ce–Br": 2.84, "Tl–Br": 3.27}, "neighbours": {"Tl": "8 Br at 3.27 to 3.85 Å", "Ce": "6 Br (2 at 2.84, 2 at 2.96 and 2 at 3.03 Å) [CeBr₆ octahedron, angles 79 to 109°]", "Br1": "1 Ce at 2.84 Å and 2 Tl at 3.27 and 3.31 Å", "Br2": "2 Ce at 2.96 and 3.03 Å (101° apart) and 2 Tl at 3.51 and 3.85 Å"}, "lowest_mixture_of_other_formulas": [{"formula": "Tl2CeBr5", "space_group": "Pnma", "share_of_atoms": 0.667, "formation_energy_eV_per_atom": -1.652, "structure_is_from": "Alexandria"}, {"formula": "CeBr3", "space_group": "P6_3/m", "share_of_atoms": 0.333, "formation_energy_eV_per_atom": -2.246, "structure_is_from": "the Materials Project"}], "energy_above_that_mixture_meV_per_atom": 49}, "notes_on_the_results": {"notes": ["DFT reaches this structure both by itself and after a learned potential has taken the relaxation's first steps. No distortion of lower symmetry was looked for, except any that an order of spins or orbitals brings, so the crystal may be unstable against one.", "The lowest orders that were compared lie within 1 meV per magnetic atom of each other, so in this method the crystal would order only below about 10 K, if at all, unless other pairs of spins couple more strongly.", "Through its 8 Br, Tl shares edges with 4 Tl and 4 Ce, and corners with 4 Ce. Through its 6 Br, Ce shares edges with 4 Tl and 2 Ce, and corners with 4 Tl.", "The magnetic order is undecided, since the lowest states are too close to rank with confidence.", "Occupations of the f shells' natural orbitals, out of 1 for each spin, with U = 1 eV on Ce: Ce, majority 1.00, 0.04, 0.03, 0.02, 0.01 × 3 and minority 0.03, 0.02, 0.01 × 4, 0.00.", "The band gap is direct, at Γ. Both edges of the gap belong to the majority spin. The valence bands are as high at the zone-boundary point k = (0, 1, 0), to within 0.01 eV. Here k is in the reciprocal axes of the conventional cell."]}, "run_times": {"relaxation_and_ground_state": ["The learned potential PET-MAD, first guess at the structure, which DFT may not use (12 atoms): 10 s on 4 vCPUs (AMD EPYC).", "r²SCAN+U single point, 12 runs: from 23 s (12 atoms, 16 k-points, spin-polarised, light settings) to 7.8 min (12 atoms, 3×3×3 k-mesh, spin-polarised) on 4 vCPUs, summing to 29 min.", "r²SCAN+U single point, 5 runs (24 atoms, 8 k-points, spin-polarised, light settings): 20 to 36 s each on 16 vCPUs, summing to 2.4 min.", "r²SCAN+U search for the lowest filling of the orbitals, 3 runs (12 atoms, 6 k-points, spin-polarised, light settings): 48 s to 4.4 min each on 4 vCPUs (Intel Xeon), summing to 8.4 min.", "r²SCAN+U relaxation, 4 runs (12 atoms, spin-polarised): from 99 s (16 k-points, 5 steps) to 3.9 min (3×3×3 k-mesh, 11 steps) on 16 vCPUs, summing to 11 min.", "r²SCAN+U single point with band energies, 2 runs (12 atoms, 90 k-points, spin-polarised): 66 s (bands at 68 k-points) and 74 s (bands at 10 k-points) on 16 vCPUs (Intel Xeon).", "r²SCAN+U single point with band energies (12 atoms, 16 k-points, bands at 14 k-points, spin-polarised): 1.8 min on 4 vCPUs (Intel Xeon).", "r²SCAN+U+SOC single point with band energies (12 atoms, 16 k-points, bands at 14 k-points): 2.6 min on 16 vCPUs (Intel Xeon).", "Together these used 7.4 vCPU-hours."]}}